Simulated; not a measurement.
{"material": "amorphous Ta₀.₆Pr₀.₄O₂.₁ on 4H-SiC", "family": "amorphous insulators on GaN and silicon carbide", "design": {"channel": "4H-SiC", "host": "Ta", "guest": "Pr", "share": 0.4, "nitrogen": 0}, "what": "one cell of amorphous Ta₀.₆Pr₀.₄O₂.₁", "formula": "Pr12Ta18O63", "method": "Quenched from the melt with the learned potential PET-MAD, which also gave the vibrations, and relaxed with its cell in r²SCAN (our DFT code). The gap with vibrations is from one snapshot, so its difference from the gap at rest is noisy. A gap is at Γ. It passes over one filled level for every 20 anions, and up to as many empty ones that are spread over fewer than ten atoms. The optical permittivity is from r²SCAN in VASP.", "check_against_measurements": {"summary": "Barriers for holes were compared with 18 photoemission values from three groups, mostly of simple oxides on GaN. A change of insulator within one group's values was 0.63 eV off, against 1.03 eV for predicting no change, but among the metal oxides alone it was hardly better than predicting no change. Barriers for electrons failed the same check (1.6 eV off, no better than no change), and oxynitrides, the interface's own dipole and the other properties are unchecked.", "properties": {"barrier for holes": {"bar": "missed, with an error in a change of 0.63 eV, where 0.5 was allowed and predicting no change gives 1.03", "least_change_taken_as_resolved": "0.65 eV"}}, "failed": {"barrier for electrons": "an error in a change of 1.63 eV, against a bar of 0.50 and 1.60 for predicting no change"}}, "caveats": ["The learned potential treated Pr as La. DFT has Pr with its 4f shell in the core, so the edges leave out any 4f levels.", "The hybrid's gaps of these glasses can miss those of real films by about 2 eV either way. Silica's is 9.9 eV against a measured 8.9 (Afanas'ev and Stesmans, 2000), and MgO's barriers on GaN are 2.3 eV for holes and 0.1 for electrons, against a measured 1.2 and 2.8 (Supardan and colleagues, 2019)."], "caution": "Some of these results are doubtful; see the notes after them.", "quench_ps": 13.8, "partly_crystallised": false, "density_g_cm3": 7.043, "optical_permittivity_zz": 3.926, "gap_ev": {"r2scan": 4.185, "hse06": 5.252, "dielectric_dependent_pbe0": 6.063, "dielectric_dependent_pbe0_with_vibrations": 5.777}, "cations": {"Pr": {"anions_around": 7.5, "median_bond_angstrom": 2.487}, "Ta": {"anions_around": 5.389, "median_bond_angstrom": 1.945}}, "largest_force_left_ev_angstrom": 0.045, "structure_from_learned_potential": {"lattice_angstrom": [[11.276, 0.0, 0.0], [0.0, 11.276, 0.0], [0.0, 0.0, 11.276]], "sites_fractional": [["Ta", 0.6895, 0.0373, 0.6357], ["Pr", 0.5046, 0.246, 0.4559], ["O", 0.8945, 0.9941, 0.9497], ["Pr", 0.5332, 0.123, 0.8821], ["O", 0.7753, 0.7407, 0.9522], ["O", 0.2833, 0.6528, 0.4928], ["O", 0.4324, 0.1083, 0.0638], ["Ta", 0.2174, 0.1132, 0.6733], ["O", 0.0284, 0.8645, 0.3025], ["O", 0.8407, 0.4173, 0.9685], ["O", 0.3971, 0.131, 0.3016], ["O", 0.7327, 0.1924, 0.0176], ["Pr", 0.2699, 0.4248, 0.6796], ["O", 0.4673, 0.8549, 0.8261], ["O", 0.0924, 0.4507, 0.1221], ["O", 0.0929, 0.5784, 0.6483], ["O", 0.1334, 0.1016, 0.3187], ["O", 0.2756, 0.188, 0.5193], ["O", 0.4806, 0.3783, 0.6275], ["O", 0.472, 0.6297, 0.8626], ["Pr", 0.4637, 0.9208, 0.1841], ["O", 0.3872, 0.6789, 0.2692], ["Ta", 0.639, 0.3701, 0.6823], ["O", 0.981, 0.1651, 0.1276], ["Ta", 0.8572, 0.3727, 0.4734], ["O", 0.617, 0.6254, 0.3842], ["Ta", 0.8866, 0.1493, 0.9877], ["O", 0.4951, 0.701, 0.5547], ["O", 0.95, 0.2352, 0.8588], ["O", 0.1822, 0.26, 0.734], ["Pr", 0.9908, 0.9352, 0.5379], ["Ta", 0.5174, 0.465, 0.9067], ["Ta", 0.4292, 0.2467, 0.161], ["Ta", 0.9284, 0.6528, 0.645], ["O", 0.6293, 0.5176, 0.7637], ["O", 0.365, 0.4253, 0.8585], ["Ta", 0.1336, 0.5425, 0.9984], ["O", 0.7593, 0.6767, 0.5985], ["O", 0.9434, 0.8034, 0.7116], ["Ta", 0.2957, 0.0428, 0.4101], ["Ta", 0.129, 0.5899, 0.476], ["Ta", 0.0286, 0.0139, 0.2227], ["O", 0.0526, 0.6824, 0.0213], ["O", 0.7974, 0.842, 0.4365], ["O", 0.6884, 0.3544, 0.5085], ["Pr", 0.1964, 0.7587, 0.1959], ["O", 0.2874, 0.9095, 0.3075], ["O", 0.2472, 0.7722, 0.8166], ["O", 0.5999, 0.3192, 0.8435], ["O", 0.4255, 0.0001, 0.5005], ["O", 0.0833, 0.4557, 0.8609], ["Ta", 0.3714, 0.7549, 0.926], ["Ta", 0.9187, 0.4038, 0.8323], ["O", 0.8483, 0.0455, 0.6299], ["O", 0.6719, 0.0699, 0.454], ["O", 0.1987, 0.9712, 0.5415], ["O", 0.6188, 0.8778, 0.6133], ["O", 0.8221, 0.3678, 0.6908], ["O", 0.0945, 0.9407, 0.0912], ["Pr", 0.714, 0.3876, 0.1417], ["O", 0.7839, 0.585, 0.1737], ["Ta", 0.7185, 0.973, 0.3216], ["Ta", 0.6486, 0.7597, 0.4855], ["O", 0.8917, 0.5714, 0.7834], ["O", 0.1647, 0.4302, 0.466], ["O", 0.8613, 0.3807, 0.3097], ["O", 0.283, 0.3099, 0.1906], ["O", 0.6149, 0.5455, 0.027], ["O", 0.5423, 0.7734, 0.0485], ["O", 0.7506, 0.817, 0.2014], ["O", 0.6125, 0.1862, 0.6604], ["O", 0.3161, 0.8524, 0.0497], ["Ta", 0.6939, 0.7032, 0.086], ["Pr", 0.1011, 0.323, 0.2904], ["Pr", 0.648, 0.7421, 0.7921], ["O", 0.0988, 0.0134, 0.7381], ["O", 0.4212, 0.4508, 0.4037], ["O", 0.5594, 0.2942, 0.2601], ["O", 0.9228, 0.528, 0.4978], ["O", 0.582, 0.8616, 0.3645], ["O", 0.9689, 0.2608, 0.4869], ["O", 0.6334, 0.0361, 0.2015], ["Pr", 0.3673, 0.8536, 0.6406], ["Pr", 0.8915, 0.6855, 0.3128], ["O", 0.6679, 0.0002, 0.7983], ["Pr", 0.0489, 0.8706, 0.8895], ["O", 0.3563, 0.0645, 0.7434], ["Ta", 0.4404, 0.6087, 0.4057], ["O", 0.0132, 0.7298, 0.5024], ["O", 0.2839, 0.613, 0.0176], ["O", 0.4979, 0.3478, 0.041], ["O", 0.0896, 0.6101, 0.3127], ["O", 0.8737, 0.0361, 0.2954]]}, "structure_after_r2scan": {"lattice_angstrom": [[11.406, -0.112, -0.247], [-0.112, 10.957, -0.231], [-0.247, -0.231, 11.248]], "sites_fractional": [["Ta", 0.7024, 0.039, 0.6441], ["Pr", 0.5155, 0.2344, 0.4562], ["O", 0.9016, 0.9794, 0.9586], ["Pr", 0.545, 0.1092, 0.8839], ["O", 0.7754, 0.731, 0.9602], ["O", 0.2756, 0.634, 0.4981], ["O", 0.4402, 0.1176, 0.0629], ["Ta", 0.2232, 0.1147, 0.6798], ["O", 0.0329, 0.8508, 0.2939], ["O", 0.8685, 0.4113, 0.0091], ["O", 0.389, 0.1328, 0.3011], ["O", 0.7249, 0.1877, 0.0072], ["Pr", 0.2752, 0.4011, 0.6219], ["O", 0.4909, 0.888, 0.8368], ["O", 0.1693, 0.4892, 0.1016], ["O", 0.0831, 0.5592, 0.6356], ["O", 0.1338, 0.0989, 0.3307], ["O", 0.2778, 0.195, 0.5319], ["O", 0.4778, 0.3671, 0.6256], ["O", 0.4789, 0.6572, 0.8303], ["Pr", 0.4594, 0.9411, 0.1942], ["O", 0.3648, 0.6557, 0.2705], ["Ta", 0.6298, 0.368, 0.7064], ["O", 0.9749, 0.1625, 0.1384], ["Ta", 0.8381, 0.365, 0.4543], ["O", 0.6002, 0.6105, 0.3841], ["Ta", 0.8807, 0.1386, 0.9935], ["O", 0.4876, 0.7052, 0.5448], ["O", 0.9603, 0.2213, 0.8789], ["O", 0.1868, 0.2647, 0.7372], ["Pr", 0.9953, 0.9359, 0.5463], ["Ta", 0.4828, 0.494, 0.9056], ["Ta", 0.4101, 0.2597, 0.1558], ["Ta", 0.9257, 0.6387, 0.6442], ["O", 0.6264, 0.5228, 0.7793], ["O", 0.3222, 0.464, 0.8352], ["Ta", 0.1995, 0.5344, 0.9527], ["O", 0.7538, 0.6752, 0.6021], ["O", 0.9531, 0.7927, 0.7179], ["Ta", 0.2917, 0.0439, 0.4097], ["Ta", 0.118, 0.5842, 0.469], ["Ta", 0.0297, 0.0105, 0.2283], ["O", 0.1266, 0.6856, 0.9693], ["O", 0.7957, 0.8385, 0.4463], ["O", 0.6908, 0.356, 0.533], ["Pr", 0.1916, 0.7439, 0.1822], ["O", 0.2906, 0.9014, 0.3108], ["O", 0.2701, 0.8015, 0.8077], ["O", 0.5498, 0.3319, 0.8565], ["O", 0.4311, 0.0178, 0.5004], ["O", 0.0797, 0.4438, 0.8634], ["Ta", 0.3902, 0.781, 0.9249], ["Ta", 0.9183, 0.3925, 0.8596], ["O", 0.8593, 0.0491, 0.6359], ["O", 0.6802, 0.0777, 0.4623], ["O", 0.2074, 0.9674, 0.5435], ["O", 0.6171, 0.8813, 0.6112], ["O", 0.7902, 0.3313, 0.7564], ["O", 0.0997, 0.9374, 0.0968], ["Pr", 0.6937, 0.3851, 0.1289], ["O", 0.766, 0.5852, 0.1809], ["Ta", 0.7259, 0.9753, 0.3284], ["Ta", 0.6444, 0.7528, 0.4833], ["O", 0.8902, 0.5489, 0.7737], ["O", 0.1414, 0.4175, 0.4401], ["O", 0.8379, 0.3535, 0.2885], ["O", 0.2536, 0.2815, 0.1825], ["O", 0.5971, 0.5553, 0.0262], ["O", 0.5478, 0.7968, 0.0536], ["O", 0.7626, 0.8277, 0.2042], ["O", 0.6067, 0.1757, 0.6791], ["O", 0.3184, 0.8592, 0.0545], ["Ta", 0.6901, 0.7097, 0.0894], ["Pr", 0.0849, 0.3578, 0.2396], ["Pr", 0.6615, 0.755, 0.7905], ["O", 0.1007, 0.0134, 0.7342], ["O", 0.3982, 0.4309, 0.4144], ["O", 0.5464, 0.3061, 0.2554], ["O", 0.9016, 0.5275, 0.4824], ["O", 0.588, 0.8579, 0.3577], ["O", 0.9428, 0.2624, 0.5049], ["O", 0.6427, 0.0473, 0.2119], ["Pr", 0.3857, 0.867, 0.6417], ["Pr", 0.8894, 0.693, 0.3165], ["O", 0.698, 0.9935, 0.8037], ["Pr", 0.0728, 0.8773, 0.887], ["O", 0.3612, 0.0709, 0.7547], ["Ta", 0.4273, 0.5937, 0.4055], ["O", 0.0121, 0.7258, 0.5026], ["O", 0.3562, 0.6182, 0.9989], ["O", 0.4425, 0.3789, 0.044], ["O", 0.0725, 0.5936, 0.3006], ["O", 0.8861, 0.0295, 0.3183]]}, "notes_on_the_results": {"known_limit": "Against 12 measured cases on GaN and SiC, ten of this method's conduction edges were within about 0.8 eV, as often high as low. MgO's was about 3 eV too low, and that of an oxide of Al and Ti 1.5 eV too high. So a change in the barrier for electrons between insulators was no better than predicting none. Where our DFT code holds a lanthanide's 4f shell in the core, it uses pslibrary's PAW files with an added f projector. That projector was set by agreement with VASP, so a repeat in VASP isn't wholly independent. "}, "run_times": ["r²SCAN and HSE06 on the channel's crystal in our DFT code (8 atoms): 8 s on 16 vCPUs (Intel Xeon).", "melt, quench and vibrations of the glass with PET-MAD, 6 runs (93 atoms): 1,239 to 1,942 s each on 4 vCPUs (AMD EPYC).", "r²SCAN relaxation of the glass in our DFT code, 6 runs (93 atoms): 182 to 461 s each on 16 vCPUs (AMD EPYC).", "levels of the glass in our DFT code, once with HSE06 and twice with dielectric-dependent PBE0, 6 runs (93 atoms): 188 to 237 s each on 16 vCPUs (AMD EPYC).", "melt and quench of the insulator on the channel with PET-MAD, 10 runs (273 atoms): 677 to 1,231 s each on 16 vCPUs (AMD EPYC, Intel Xeon).", "r²SCAN relaxation of the stack in our DFT code, 10 runs (369 atoms): 244 to 785 s each on 16 vCPUs (AMD EPYC, Intel Xeon)."]}